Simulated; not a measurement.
{"formula": "RbLiIrCl6", "space_group": "P312", "property": "relaxed structure and formation energy", "method": {"name": "r²SCAN+rVV10", "program": "Our DFT code, and our DFT code for spin–orbit coupling, in r²SCAN's locally collinear form"}, "notes": ["A learned potential took the relaxation's first steps, and DFT finished it. No distortion of lower symmetry was looked for, except any that an order of spins or orbitals brings, so the crystal may be unstable against one.", "The values with spin–orbit coupling rest on a further run, with no atom moved and the spins started along c. All the others leave it out. In our tests on six compounds, our DFT code and VASP differed by 0.01 eV per atom on average in the coupling's effect on the formation energy.", "The hull is built from a list of measured and predicted phases of these elements, in the same method. Most of those were relaxed by a learned potential and then loosely by DFT, which in a few left the potential's cell as it was.", "In our tests the cohesive energies of 22 transition metals missed by 0.4 eV per atom on average, and a compound carries its elements' errors in proportion.", "The formation energy is relative to bcc Rb, bcc Li, fcc Ir and Cl₂ molecules.", "Our list of phases has no other structure of this formula, so none was compared.", "Its two gaps alone don't show whether spin–orbit coupling has inverted the bands.", "Without a U, the gap in r²SCAN+rVV10 of a compound with moments on an open d shell can be several times too narrow.", "The magnetic orders were compared without spin–orbit coupling, which is strong on Ir, and can change which is lowest.", "r²SCAN+rVV10 can choose the wrong magnetic order, or give one to a crystal that really has none."], "caution": "Some of these results are doubtful; see the notes after them.", "structure": {"cell": {"a": 6.262, "c": 7.297}, "sites": [["Rb", "1a", 0, 0, 0], ["Li", "1d", "1/3", "2/3", 0.5], ["Ir", "1f", "2/3", "1/3", 0.5], ["Cl", "6l", 0.3732, 0.022, 0.685]], "relaxed_in": "r²SCAN+rVV10", "before_relaxation": {"source": "a calculated one from the Alexandria database", "space_group": "P312", "cell": {"a": 6.46, "c": 7.37}, "sites": [["Rb", "1a", 0, 0, 0], ["Li", "1d", "1/3", "2/3", 0.5], ["Ir", "1f", "2/3", "1/3", 0.5], ["Cl", "6l", 0.3796, 0.0272, 0.6829]]}}, "values": {"formation_energy_eV_per_atom": -1.357, "energy_above_hull_meV_per_atom": 63, "cohesive_energy_eV_per_atom": 3.35, "band_gap_eV": 0.15, "gap_is_direct": true, "least_direct_gap_eV": 0.15, "density_g_per_cm3": 3.33, "volume_Å3_per_atom": 27.53, "magnetic_order": "ferromagnetic", "kind_of_order_is_decided_in_this_method": false, "net_moment_μB_per_formula_unit": 1.0, "formation_energy_with_spin_orbit_eV_per_atom": -1.384, "band_gap_with_spin_orbit_eV": 0.45, "dimensions_of_bonding": 3, "is_polar": false, "nearest_neighbours_Å": {"Ir–Cl": 2.33, "Li–Cl": 2.51, "Rb–Cl": 3.23}, "neighbours": {"Rb": "6 Cl at 3.23 Å", "Li": "6 Cl at 2.51 Å [LiCl₆ octahedron, angles 79 to 94°]", "Ir": "6 Cl at 2.33 Å [IrCl₆ octahedron, angles 87 to 94°]", "Cl": "1 Ir at 2.33 Å, 1 Li at 2.51 Å and 1 Rb at 3.23 Å"}, "shortest_distances_of_other_pairs_Å": {"Li–Ir": 3.62}, "lowest_mixture_of_other_formulas": [{"formula": "Li2IrCl6", "space_group": "Pnnm", "share_of_atoms": 0.5, "formation_energy_eV_per_atom": -1.323, "structure_is_by_analogy": true}, {"formula": "Rb2IrCl6", "space_group": "Fm-3m", "share_of_atoms": 0.5, "formation_energy_eV_per_atom": -1.516, "structure_is_by_analogy": true}], "energy_above_that_mixture_meV_per_atom": 63}, "notes_on_the_results": {"notes": ["Another state ties with parallel spins, which are shown by convention.", "Through its 6 Cl, Li shares edges with 3 Ir. Through its 6 Cl, Ir shares edges with 3 Li. That count leaves out Rb.", "The magnetic order is undecided, since the lowest states are too close to rank with confidence.", "A distortion to a lower symmetry strains the crystal by up to 1.1% and shifts atoms by up to 0.06 Å, which is averaged out in the structure that is given. Before that averaging, Ir has 6 Cl (2 at 2.30, 2 at 2.33 and 2 at 2.35 Å).", "The band gap is direct, at M. Both edges of the gap belong to the minority spin.", "Spin–orbit coupling takes its largest spin moment from 0.53 to 0.05 μB.", "The two runs' gaps are 0.45 eV with the coupling and 0.17 eV without it. The gap with the coupling is given as it stands, so its difference from the ground state's own gap includes the change of PAW data. The spins' common axis was held where it started, and another may be lower in energy.", "With spin–orbit coupling, Ir's spin density can point many ways within each atom, and r²SCAN has no unique form for that. The run with it takes the locally collinear form, which follows the spin's direction at each point. The gap and Ir's spin can depend strongly on that choice, and on the code. The projected form, which is our DFT code's default and takes only the spin along one axis, tends to give narrower gaps, and the multicollinear form wider ones. None is known to be the most accurate. We haven't tested this form's energies or densities of states against another code."], "on_the_method": {"known_error": "On compounds with a large volume per atom in our tests, it missed measured formation enthalpies by 0.06 eV per atom and volumes by 1.7% on average. Its competing phases and elements may have used any of our builds. Put on one zero, their energies agreed within 0.13 meV per atom in nine of ten, but about one magnetic run in fifty ended in another state."}}, "run_times": {"relaxation_and_ground_state": ["The learned potential PET-MAD, first guess at the structure, which DFT may not use (9 atoms): 10 s on 4 vCPUs (AMD EPYC).", "Our DFT code, r²SCAN+rVV10 single point, 9 runs (9 atoms): from 14 s (150 k-points, light settings) to 33 s (81 k-points, spin-polarised, light settings) on 4 vCPUs (Intel Xeon), summing to 3.8 min.", "Our DFT code, r²SCAN+rVV10 single point, 16 runs (spin-polarised): from 10 s (9 atoms, 128 k-points, light settings) to 1.9 min (36 atoms, 48 k-points) on 16 vCPUs, summing to 8.7 min.", "Our DFT code, r²SCAN+rVV10 relaxation, 5 runs (spin-polarised): from 21 s (9 atoms, 180 k-points, 5 steps) to 1.7 min (36 atoms, 18 k-points, 7 steps) on 16 vCPUs (Intel Xeon), summing to 4.3 min.", "Our DFT code, r²SCAN+rVV10 single point with band energies, 3 runs (9 atoms, 180 k-points, spin-polarised): from 23 s (bands at 8 k-points) to 34 s (bands at 167 k-points) on 16 vCPUs (Intel Xeon), summing to 82 s.", "Our DFT code, r²SCAN+rVV10 single point with band energies (9 atoms, 48 k-points, bands at 15 k-points, spin-polarised): 58 s on 4 vCPUs (Intel Xeon).", "Our DFT code, r²SCAN+rVV10+SOC single point with band energies (9 atoms, 48 k-points, bands at 15 k-points, with a search for the band edges over many further k-points): 14 min on 4 vCPUs (Intel Xeon).", "Together these used 5.1 vCPU-hours."]}}